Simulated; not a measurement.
{"formula": "KGaH4", "space_group": "Pnma", "property": "effective masses", "method": {"name": "r²SCAN without spin–orbit coupling or phonons, as the bare bands' conductivity masses, averaged over each edge's carriers at 300 K", "program": "Our DFT code and BoltzTraP2 26.3.1", "known_error": "In our tests against HSE06 with spin–orbit coupling, r²SCAN's mean masses were 8% off for the electrons of 12 semiconductors and 13% off for the holes of nine, which were mostly too light."}, "notes": ["A carrier's mass is the harmonic mean over directions.", "The distance to the next band is the least at one k-point, among the states within 0.1 eV of the edge.", "Coordinates of k are in the reciprocal axes of the conventional cell.", "The remaining notes are on the crystal's structure and ground state.", "The gap in r²SCAN is typically 20 to 30% too narrow, by our tests."], "values": {"electron_mass_mₑ": 1.2, "electron_masses_by_direction_mₑ": {"along a": 0.8, "along c": 1.4, "along b": 1.9}, "electron_density_of_states_mass_mₑ": 2.5, "effective_density_of_conduction_states_at_300_K_per_cm3": 1e+20, "conduction_bottom_at": "near k = (0.33, 0, 0)", "distance_to_the_next_conduction_band_eV": 0.0, "hole_mass_mₑ": 1.8, "hole_masses_by_direction_mₑ": {"along a": 1.6, "along b": 1.8, "along c": 2.2}, "hole_density_of_states_mass_mₑ": 4.3, "effective_density_of_valence_states_at_300_K_per_cm3": 2.2e+20, "valence_top_at": "near k = (0, 0.32, 0.37)", "distance_to_the_next_valence_band_eV": 0.0}, "structure": {"cell": {"a": 8.944, "b": 5.511, "c": 7.213}, "sites": [["K", "4c", 0.1793, 0.25, 0.1651], ["Ga", "4c", 0.0668, 0.25, 0.6905], ["H", "4c", 0.1998, 0.25, 0.546], ["H", "4c", 0.4078, 0.25, 0.904], ["H", "8d", 0.0835, 0.0175, 0.8198]], "relaxed_in": "r²SCAN", "starting_structure": "a measured one, of the deuterated compound, from the Crystallography Open Database"}, "ground_state": {"method": "r²SCAN", "program": "our DFT code", "energy_above_hull_meV_per_atom": 0, "magnetic_order": "none"}, "notes_on_the_results": {"notes": ["The remaining notes are on the crystal's structure and ground state.", "An estimate puts this formula's other structure higher. It rests on a stored DFT result in ABINIT's r²SCAN, shifted by a fit to the scale of our DFT code's r²SCAN. Only the shift depends on a structure that a learned potential relaxed."]}, "run_times": {"this_property": ["Our DFT code, r²SCAN single point with band energies, 6 runs (24 atoms, 36 k-points): from 7 s (bands at 39 k-points) to 29 s (bands at 320 k-points) on 16 vCPUs, summing to 97 s.", "Our DFT code, r²SCAN single point with band energies (24 atoms, 36 k-points, bands at 2 k-points): 25 s on 4 vCPUs (Intel Xeon).", "BoltzTraP2, band interpolation and Boltzmann transport (24 atoms, 8 bands, 724 irreducible k-points): 17 s on 4 vCPUs (Intel Xeon).", "Together these used 29 vCPU-minutes."]}}